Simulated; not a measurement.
{"formula": "C8H10N4NiO6", "space_group": "P2_1/c", "property": "band gap", "method": {"name": "HSE06, without phonons or spin–orbit coupling", "program": "dft", "known_error": "In our tests on 44 magnetic insulators of 3d metals, HSE06 missed the measured gap, mostly an edge of absorption, by 0.7 eV on average, and was usually too wide."}, "notes": ["Excitations within a partly filled d shell can absorb light far below this gap.", "Coordinates of k are in the reciprocal axes of the conventional cell.", "The remaining notes are on the crystal's structure and ground state.", "r²SCAN+rVV10 can choose the wrong magnetic order, or give one to a crystal that really has none."], "caution": "The crystal's structure or ground state is in some doubt; see the notes after the results.", "structure": {"cell": {"a": 6.392, "b": 12.253, "c": 6.97, "beta": 97.65}, "sites": [["Ni", "2a", 0, 0, 0], ["C", "4e", 0.0272, 0.2314, 0.982], ["C", "4e", 0.1849, 0.7039, 0.6139], ["C", "4e", 0.3518, 0.7358, 0.2029], ["C", "4e", 0.4346, 0.5898, 0.7096], ["O", "4e", 0.0875, 0.1703, 0.5014], ["O", "4e", 0.1049, 0.5134, 0.2294], ["O", "4e", 0.143, 0.1514, 0.0432], ["N", "4e", 0.2405, 0.5951, 0.6198], ["N", "4e", 0.4935, 0.1908, 0.7384], ["H", "4e", 0.027, 0.5715, 0.1512], ["H", "4e", 0.0799, 0.0545, 0.6565], ["H", "4e", 0.3696, 0.6498, 0.2304], ["H", "4e", 0.3493, 0.2067, 0.6602], ["H", "4e", 0.4695, 0.0178, 0.7637]], "relaxed_in": "r²SCAN+rVV10", "starting_structure": "a measured one from the Crystallography Open Database"}, "values": {"band_gap_eV": 5.06, "gap_type": "indirect, but nearly direct", "valence_top_at": "Γ", "conduction_bottom_at": "zone-boundary point k = (0.5, 0, 0)", "least_direct_gap_eV": 5.07, "least_direct_gap_at": "zone-boundary point k = (0.5, 0, 0)"}, "ground_state": {"method": "r²SCAN+rVV10", "program": "dft", "energy_above_hull_meV_per_atom": 123, "band_gap_eV": 3.36, "magnetic_order": "antiferromagnetic", "kind_of_order_is_decided_in_this_method": false}, "notes_on_the_results": {"notes": ["The remaining notes are on the crystal's structure and ground state.", "Its volume ends 6% smaller than in the measured structure from which it began. The calculation leaves out thermal and zero-point expansion.", "The magnetic order is undecided, since the lowest states are too close to rank with confidence.", "The gap depends on the order: in r²SCAN+rVV10 and on the same k-points, another state, with a net moment of 2.0 μB per formula unit, has a gap that is 0.10 eV narrower."]}, "run_times": {"this_property": ["HSE06 single point with band energies (58 atoms, 12 k-points, bands at 6 k-points, spin-polarised): 96 s on 16 vCPUs (Intel Xeon)."]}}